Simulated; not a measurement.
{"material": "Au(111) on Ga-ended Ti₂GaC(0001) (211 MAX structure)", "family": "metal films on ceramics with which they would react", "design": {"metal": "Au(111)", "substrate": "Ti2GaC(0001):Ga"}, "interface": "Au(111) on Ga-ended Ti₂GaC(0001) (211 MAX structure)", "metal_structure": "fcc", "model": "A clean film on a clean face, at 0 K. It is strained to a common cell with at least six of its atoms to a layer, and never to a smaller one or a multiple of that, even where the two lattices match, so it usually meets the face at many different sites. The work of adhesion is the work to part them, or twice the metal's surface energy if that is less. The contact angle follows from it by the Young–Dupré equation.", "method": "r²SCAN+rVV10 with PAW at 450 eV, in the DFT code. The learned potential PET-MAD searched for the face's reconstruction and the film's placing, and DFT relaxed the lowest that it found, with the ceramic's lower half held and the film's outer layers rigid. There is no dipole correction. Each material's crystal and surface energy, and an insulator's band edges, were calculated once beforehand, and aren't among this design's timed runs.", "check_against_measurements": {"summary": "This method failed its check. On 45 pairs that would react, changes in the work of adhesion were 1.3 J/m² from those of liquid drops, mostly read at second hand, where 0.45 was allowed and predicting none gives 0.94. Under half of the large changes had the right sign. The drops' works were divided by 0.78, for temperature. A real drop lies on the products of its reaction, while this film lies on the unreacted crystal. The angle was not scored, and the height and any barrier are unchecked.", "properties": {}}, "warnings": ["This face's ending names its highest atoms, or an ionic crystal's highest cation, which needn't make up its whole outer plane."], "work_of_adhesion_J_per_m2": 2.45, "work_to_part_J_per_m2": 2.68, "work_to_part_before_sides_relax_J_per_m2": 2.82, "work_to_part_by_PET_MAD_J_per_m2": 2.0, "given_back_as_sides_relax_J_per_m2": {"film": 0.12, "ceramic": 0.02}, "contact_angle_degrees": 0, "metal_surface_energy_J_per_m2": 1.22, "ceramic_surface_energy_mean_of_both_faces_J_per_m2": 2.48, "first_layer_above_highest_ceramic_atom_angstrom": 2.15, "first_layer_to_nearest_ceramic_atom": {"Au–Ti": {"least_angstrom": 4.1, "mean_angstrom": 4.43, "film_atoms": 9, "film_atoms_near_the_least": 5, "near_means_within_angstrom": 0.35}, "Au–C": {"least_angstrom": 5.51, "mean_angstrom": 5.62, "film_atoms": 9, "film_atoms_near_the_least": 9, "near_means_within_angstrom": 0.35}, "Au–Ga": {"least_angstrom": 2.49, "mean_angstrom": 2.58, "film_atoms": 9, "film_atoms_near_the_least": 9, "near_means_within_angstrom": 0.35}}, "in_the_top_angstrom_of_a_cell_of_the_bare_face": "1 Ga", "area_angstrom2": 64.9, "film_principal_strains": [0.0655, -0.07], "angle_as_laid_between_film_shortest_in_plane_bond_and_face_shortest_repeat_degrees": 17.0, "k_mesh": [3, 3, 1], "crystals": ["Ti₂GaC is indexed in P63/mmc, with a = 3.061 Å, c = 13.313 Å, as DFT relaxed it. It started from the Materials Project's entry mp-12537, which PET-MAD relaxed first."], "structure_relaxed_by_PET_MAD": {"cell_angstrom": [[-7.653, -2.651, 0.0], [1.531, -7.953, 0.0], [0.0, 0.0, 31.613]], "elements": ["Ti", "Ti", "Ti", "Ti", "Ti", "Ti", "Ti", "Ti", "C", "C", "C", "C", "C", "C", "C", "C", "Ti", "Ti", "Ti", "Ti", "Ti", "Ti", "Ti", "Ti", "Ga", "Ga", "Ga", "Ga", "Ga", "Ga", "Ga", "Ga", "Ti", "Ti", "Ti", "Ti", "Ti", "Ti", "Ti", "Ti", "C", "C", "C", "C", "C", "C", "C", "C", "Ti", "Ti", "Ti", "Ti", "Ti", "Ti", "Ti", "Ti", "Ga", "Ga", "Ga", "Ga", "Ga", "Ga", "Ga", "Ga", "Au", "Au", "Au", "Au", "Au", "Au", "Au", "Au", "Au", "Au", "Au", "Au", "Au", "Au", "Au", "Au", "Au", "Au", "Au", "Au", "Au", "Au", "Au", "Au", "Au", "Au", "Au", "Au", "Au", "Au", "Au", "Au", "Au", "Au", "Au", "Au"], "positions_angstrom": [[-3.062, -7.07, 5.5], [-4.592, -4.419, 5.5], [-0.001, -7.07, 5.5], [-1.531, -4.419, 5.5], [-3.062, -1.768, 5.5], [-6.123, -7.07, 5.5], [-0.001, -1.768, 5.5], [-4.592, -9.721, 5.5], [-4.593, -7.954, 6.615], [-6.124, -5.303, 6.615], [-1.532, -7.954, 6.615], [-3.062, -5.303, 6.615], [-4.593, -2.652, 6.615], [-0.001, -5.303, 6.615], [-1.532, -2.652, 6.615], [-0.001, -0.0, 6.615], [-4.593, -6.186, 7.781], [-6.124, -3.535, 7.781], [-1.532, -6.186, 7.781], [-3.062, -3.535, 7.781], [-3.062, -8.837, 7.781], [-0.001, -3.535, 7.781], [-1.532, -0.884, 7.781], [-6.124, -8.837, 7.781], [-3.061, -7.07, 9.956], [-4.592, -4.418, 9.956], [0.0, -7.07, 9.956], [-1.531, -4.418, 9.956], [-3.061, -1.767, 9.956], [-6.122, -7.07, 9.956], [0.0, -1.767, 9.956], [-4.592, -9.72, 9.956], [-4.582, -6.184, 12.148], [-6.114, -3.537, 12.13], [-1.529, -6.18, 12.15], [-3.055, -3.544, 12.146], [-3.06, -8.836, 12.134], [0.006, -3.54, 12.145], [-1.531, -0.888, 12.129], [-6.125, -8.826, 12.137], [-4.591, -7.952, 13.289], [-6.109, -5.302, 13.288], [-1.528, -7.959, 13.278], [-3.055, -5.304, 13.313], [-4.588, -2.654, 13.282], [0.003, -5.297, 13.308], [-1.527, -2.662, 13.29], [-0.0, 0.002, 13.263], [-3.055, -7.09, 14.439], [-4.588, -4.406, 14.442], [0.003, -7.079, 14.424], [-1.526, -4.42, 14.455], [-3.057, -1.767, 14.418], [-6.109, -7.056, 14.448], [0.007, -1.76, 14.401], [-4.601, -9.72, 14.408], [-4.378, -6.044, 16.675], [-6.287, -3.452, 16.582], [-1.461, -6.488, 16.628], [-3.113, -3.415, 16.666], [-3.103, -8.996, 16.595], [0.101, -3.331, 16.608], [-1.486, -0.914, 16.523], [-6.186, -8.865, 16.589], [-6.053, -7.023, 18.469], [-11.363, -7.436, 18.888], [-8.906, -5.947, 18.76], [-5.119, -9.612, 18.792], [-10.753, -10.065, 18.667], [-8.356, -8.584, 18.973], [-4.921, -12.319, 18.986], [-9.961, -12.667, 18.898], [-7.551, -11.15, 19.006], [-7.539, -7.041, 21.24], [-5.192, -5.285, 21.35], [-10.441, -6.103, 21.295], [-7.012, -9.675, 21.355], [-4.687, -7.916, 21.139], [-10.019, -8.77, 21.313], [-6.532, -12.355, 21.383], [-4.125, -10.559, 21.314], [-9.435, -11.389, 21.343], [-9.244, -7.295, 23.746], [-6.863, -5.527, 23.746], [-4.482, -3.76, 23.746], [-8.734, -9.946, 23.746], [-6.353, -8.178, 23.746], [-3.972, -6.411, 23.746], [-8.224, -12.597, 23.746], [-5.843, -10.829, 23.746], [-3.462, -9.062, 23.746], [-5.73, -6.706, 26.113], [-11.002, -7.589, 26.113], [-8.621, -5.822, 26.113], [-5.219, -9.356, 26.113], [-10.491, -10.24, 26.113], [-8.11, -8.473, 26.113], [-4.709, -12.008, 26.113], [-9.981, -12.891, 26.113], [-7.6, -11.124, 26.113]]}, "structure_relaxed_by_DFT": {"cell_angstrom": [[-7.653, -2.651, 0.0], [1.531, -7.953, 0.0], [0.0, 0.0, 31.613]], "elements": ["Ti", "Ti", "Ti", "Ti", "Ti", "Ti", "Ti", "Ti", "C", "C", "C", "C", "C", "C", "C", "C", "Ti", "Ti", "Ti", "Ti", "Ti", "Ti", "Ti", "Ti", "Ga", "Ga", "Ga", "Ga", "Ga", "Ga", "Ga", "Ga", "Ti", "Ti", "Ti", "Ti", "Ti", "Ti", "Ti", "Ti", "C", "C", "C", "C", "C", "C", "C", "C", "Ti", "Ti", "Ti", "Ti", "Ti", "Ti", "Ti", "Ti", "Ga", "Ga", "Ga", "Ga", "Ga", "Ga", "Ga", "Ga", "Au", "Au", "Au", "Au", "Au", "Au", "Au", "Au", "Au", "Au", "Au", "Au", "Au", "Au", "Au", "Au", "Au", "Au", "Au", "Au", "Au", "Au", "Au", "Au", "Au", "Au", "Au", "Au", "Au", "Au", "Au", "Au", "Au", "Au", "Au", "Au"], "positions_angstrom": [[-3.062, -7.07, 5.5], [-4.592, -4.419, 5.5], [-0.001, -7.07, 5.5], [-1.531, -4.419, 5.5], [-3.062, -1.768, 5.5], [-6.123, -7.07, 5.5], [-0.001, -1.768, 5.5], [-4.592, -9.721, 5.5], [-4.593, -7.954, 6.615], [-6.124, -5.303, 6.615], [-1.532, -7.954, 6.615], [-3.062, -5.303, 6.615], [-4.593, -2.652, 6.615], [-0.001, -5.303, 6.615], [-1.532, -2.652, 6.615], [-0.001, -0.0, 6.615], [-4.593, -6.186, 7.781], [-6.124, -3.535, 7.781], [-1.532, -6.186, 7.781], [-3.062, -3.535, 7.781], [-3.062, -8.837, 7.781], [-0.001, -3.535, 7.781], [-1.532, -0.884, 7.781], [-6.124, -8.837, 7.781], [-3.061, -7.07, 9.956], [-4.592, -4.418, 9.956], [0.0, -7.07, 9.956], [-1.531, -4.418, 9.956], [-3.061, -1.767, 9.956], [-6.122, -7.07, 9.956], [0.0, -1.767, 9.956], [-4.592, -9.72, 9.956], [-4.6, -6.187, 12.147], [-6.133, -3.541, 12.14], [-1.546, -6.187, 12.148], [-3.075, -3.543, 12.144], [-3.078, -8.841, 12.139], [-0.01, -3.541, 12.144], [-1.547, -0.891, 12.14], [-6.138, -8.838, 12.142], [-4.606, -7.959, 13.279], [-6.127, -5.308, 13.285], [-1.55, -7.959, 13.276], [-3.072, -5.308, 13.296], [-4.61, -2.657, 13.279], [-0.011, -5.305, 13.288], [-1.545, -2.661, 13.281], [-0.018, -0.008, 13.271], [-3.081, -7.084, 14.433], [-4.598, -4.416, 14.44], [-0.017, -7.079, 14.418], [-1.54, -4.423, 14.434], [-3.085, -1.776, 14.413], [-6.123, -7.074, 14.43], [-0.008, -1.781, 14.41], [-4.616, -9.729, 14.418], [-4.542, -6.095, 16.611], [-6.227, -3.537, 16.564], [-1.532, -6.292, 16.57], [-3.018, -3.488, 16.597], [-3.121, -8.94, 16.537], [0.046, -3.504, 16.562], [-1.543, -0.933, 16.499], [-6.257, -8.853, 16.556], [-6.047, -7.098, 18.526], [-11.46, -7.341, 18.79], [-8.933, -5.953, 18.752], [-4.946, -9.674, 18.601], [-10.774, -9.965, 18.571], [-8.367, -8.575, 18.952], [-5.007, -12.404, 18.943], [-9.823, -12.535, 18.776], [-7.447, -11.068, 18.935], [-7.518, -6.991, 21.169], [-5.167, -5.281, 21.257], [-10.451, -6.061, 21.204], [-6.95, -9.617, 21.266], [-4.636, -7.917, 21.008], [-10.035, -8.727, 21.211], [-6.533, -12.308, 21.319], [-4.078, -10.552, 21.17], [-9.392, -11.331, 21.243], [-9.194, -7.246, 23.586], [-6.813, -5.478, 23.586], [-4.432, -3.711, 23.586], [-8.684, -9.897, 23.586], [-6.303, -8.13, 23.586], [-3.922, -6.362, 23.586], [-8.173, -12.548, 23.586], [-5.792, -10.781, 23.586], [-3.412, -9.013, 23.586], [-5.679, -6.657, 25.954], [-10.951, -7.54, 25.954], [-8.57, -5.773, 25.954], [-5.169, -9.308, 25.954], [-10.441, -10.192, 25.954], [-8.06, -8.424, 25.954], [-4.659, -11.959, 25.954], [-9.931, -12.843, 25.954], [-7.55, -11.075, 25.954]]}, "work_of_adhesion_is_capped": "The calculated work to part is larger than the metal's own work of cohesion, so the work of adhesion is the latter. The work to part is the interface's, and a margin of under about 0.1 J/m² doesn't settle which would break first.", "notes_on_the_results": {"warnings": ["By PET-MAD's energies of known phases, these two would react, by 0.05 eV an atom. This is their contact before any new phase has grown."]}, "run_times": ["search of a film's placings with PET-MAD (100 atoms): 45 s on 16 vCPUs (AMD EPYC).", "r²SCAN+rVV10 relaxation of a slab, 5 runs (36 to 100 atoms): 39 to 733 s each on 16 vCPUs (Intel Xeon)."]}